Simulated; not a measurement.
{"formula": "FePdPt2", "space_group": "R3m", "property": "orbital make-up of the electronic states", "method": {"name": "r²SCAN, with Löwdin's projections of the states", "program": "our DFT code", "known_error": "In our tests on 61 crystals, our DFT code and VASP agreed within 0.05 eV on a centre and 1 point on a share nine times in ten, but another choice of orbitals often changes a share by 10 to 60% of itself, and typically moves a centre by 0.1 eV, or by 0.3 for an early metal's d and 0.7 for a metal's p."}, "notes": ["Our DFT code projects the states on free atoms' orbitals, made orthogonal by Löwdin's method, and our own script averages over energy, so counts and shares are approximate.", "A shell's centre is the mean energy of the middle 80% of its filled states, over all its element's atoms, and its marks are the means around their 10% and 90% points. Its count includes its share of the bonds, so a formally empty shell has one too.", "Energies are from the Fermi level, and states are counted down to −12 eV. A shell may have gaps between its marks, so its centre is a mean and needn't be a level. Weight in a distant band can pull a mark far out, and the centre too.", "Densities of states are of both spins, and are converged to about 5%, except beside narrow peaks and in dips. Those at the Fermi level are averaged over about 0.1 eV, so beside a steep edge they take in its tail.", "The rest of the states lies in shells that aren't named, such as most elements' outer s, or in no orbital, as between the atoms. Most metals' empty p shells aren't projected on, so their neighbours' counts and shares take in part of that weight.", "These states are calculated without spin–orbit coupling, which would split Pt 5d.", "The remaining notes are on the crystal's structure and ground state.", "r²SCAN puts the magnetic metals Cr, Fe and Co too low in energy beside many of their compounds, so one that has been made can seem unstable, most of all where that element is among its competing phases.", "r²SCAN can give a metal moments that are too large, or that the real one lacks, and can choose the wrong order."], "values": {"filled_shells": {"Fe 3d": {"electrons_per_atom": 6.5, "centre_eV": -3.42, "lower_mark_eV": -5.7, "upper_mark_eV": -0.9}, "Pd 4d": {"electrons_per_atom": 9.3, "centre_eV": -2.43, "lower_mark_eV": -4.8, "upper_mark_eV": -0.5}, "Pt 5d": {"electrons_per_atom": 9.0, "centre_eV": -3.61, "lower_mark_eV": -6.0, "upper_mark_eV": -1.0}}, "states_at_the_fermi_level_per_eV_per_atom": 0.78, "mean_states_per_eV_per_atom_in_ranges_from_the_fermi_level": {"−1.5 to 0 eV": 1.26, "−0.3 to 0 eV": 0.89, "0 to 0.3 eV": 0.66, "0 to 1.5 eV": 0.7}, "shares_at_the_fermi_level_percent": {"Pt 5d": 35, "Fe 3d": 29, "Pd 4d": 24, "the rest": 12}, "states_at_the_fermi_level_per_eV_per_atom_of_its_element": {"Fe 3d": 0.91, "Pd 4d": 0.75, "Pt 5d": 0.55}}, "structure": {"cell": {"a": 2.752, "c": 26.713}, "sites": [["Fe", "3a", 0, 0, 0], ["Pd", "3a", 0, 0, 0.1667], ["Pt", "3a", 0, 0, 0.4113], ["Pt", "3a", 0, 0, 0.5887]], "relaxed_in": "r²SCAN", "starting_structure": "a calculated one from the Alexandria database"}, "ground_state": {"method": "r²SCAN", "program": "our DFT code", "energy_above_hull_meV_per_atom": 70, "magnetic_order": "ferromagnetic"}, "notes_on_the_results": {"notes": ["Within 1.5 eV of the Fermi level the density of states, per eV and atom and averaged over about 0.1 eV, is highest (1.62) at −0.60 eV. Within 1.5 eV of the Fermi level it is lowest (0.55) at +0.40 eV.", "The remaining notes are on the crystal's structure and ground state.", "The crystal lies 70 meV per atom above another structure of this formula, one built by analogy with a form of FeNiPt₂, in space group P4/mmm."]}, "run_times": {"this_property": ["Our DFT code, r²SCAN single point with density of states (4 atoms, 15×15×15 k-mesh, 27×27×27 k-mesh for the density of states, spin-polarised): 3.0 min on 16 vCPUs (Intel Xeon)."]}}